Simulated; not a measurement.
{"formula": "TiPtGa", "space_group": "P6_3/mmc", "property": "magnetic ground state among collinear orders", "method": {"name": "r²SCAN", "program": "dft", "known_error": "On metals with no moment on V to Ni or in an f shell in our tests, it told rightly whether a magnet has a net moment or is an antiferromagnet in 4 of 7, gave moments to 7 of 18 that have no magnetic order, and made weak magnets' moments several times too large."}, "notes": ["The moments are spins alone, and a site's is that within a sphere whose radius is about 0.4 of its atom's shortest bond.", "The values with spin–orbit coupling rest on a further run, with no atom moved and the spins started along c. All the others leave it out.", "A real form can lie above another if it is made at high pressure or temperature. DFT can also misrank two forms, as r²SCAN puts rutile above anatase, and hcp Co above bcc."], "caution": "Some of these results are doubtful; see the notes after them.", "structure": {"cell": {"a": 4.367, "c": 5.549}, "sites": [["Ti", "2a", 0, 0, 0], ["Pt", "2c", "1/3", "2/3", 0.25], ["Ga", "2d", "1/3", "2/3", 0.75]], "relaxed_in": "r²SCAN", "starting_structure": "a calculated one from the Materials Project"}, "values": {"magnetic_order": "antiferromagnetic", "kind_of_order_is_decided_in_this_method": true, "net_moment_μB_per_formula_unit": 0.0, "site_moments_μB": {"Ti": [0.42, -0.42]}, "with_spin_orbit": {"sizes_of_spin_moments_μB": {"Ti": 0.42}}, "without_it_on_the_same_k_points": {"sizes_of_spin_moments_μB": {"Ti": 0.43}}, "list_of_orders": [{"order": "parallel spins (0.6 μB on Ti)", "energy_meV_per_magnetic_atom": 0}, {"order": "spins opposed in none of the Ti–Ti pairs at 2.81 Å and 2/3 at 4.35 Å (0.6 μB on Ti)", "energy_meV_per_magnetic_atom": 1.5}, {"order": "the ground state's order (spins opposed in half of the Ti–Ti pairs at 2.81 Å and none at 4.35 Å)", "energy_meV_per_magnetic_atom": 3.8}, {"order": "spins opposed in half of the Ti–Ti pairs at 2.81 Å and 2/3 at 4.35 Å", "energy_meV_per_magnetic_atom": 5.4}]}, "ground_state": {"method": "r²SCAN", "program": "dft", "energy_above_hull_meV_per_atom": 17}, "notes_on_the_results": {"notes": ["By their coarse meshes of k-points, the list's energies can be several meV off.", "The crystal lies 17 meV per atom above another structure of this formula, one built by analogy with a form of HfPtGa, in space group P-62c.", "Spins are opposed in half of the Ti–Ti pairs at 2.77 Å. The spins form (001) layers 2.8 Å apart, two up and two down. DFT often gives a metal weak moments that the real one lacks, so this one's may not be real.", "This is the lowest state found from seven collinear starts. The list's distances and energies, per Ti, are from rougher runs with fewer k-points, on the structure relaxed from parallel spins. With the two compared states relaxed and with the full k-points, this state lies 4.7 meV per Ti below parallel spins. The list leaves out the state without moments, which lies at +21.", "In its magnetic order, a distortion shifts atoms by up to 0.02 Å, which is averaged out in the structure that is given."]}}